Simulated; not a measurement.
{"formula": "Ba2ZnSnN", "space_group": "P2_1/m", "property": "relaxed structure and formation energy", "method": {"name": "r²SCAN+rVV10", "program": "dft"}, "notes": ["A learned potential took the relaxation's first steps, and DFT finished it. No distortion of lower symmetry was looked for, except any that an order of spins or orbitals brings, so the crystal may be unstable against one.", "The values with spin–orbit coupling rest on a further run, with no atom moved and the spins started along c. All the others leave it out.", "The hull is built from a list of measured and predicted phases of these elements, in the same method. Most of those were relaxed by a learned potential and then loosely by DFT, which in a few left the potential's cell as it was.", "The states at the Fermi level are averaged over about 0.1 eV.", "A label such as Ba1 counts that element's sites, in the structure's order.", "The formation energy is relative to bcc Ba, hcp Zn, grey Sn and N₂ molecules.", "Our list of phases has no other structure of this formula, so none was compared."], "caution": "Some of these results are doubtful; see the notes after them.", "values": {"formation_energy_eV_per_atom": -0.657, "energy_above_hull_meV_per_atom": 41, "cohesive_energy_eV_per_atom": 3.54, "band_gap_eV": 0.0, "states_at_fermi_level_per_eV_per_atom": 0.32, "unenhanced_sommerfeld_coefficient_mJ_per_K2_per_mol_of_atoms": 0.75, "density_g_per_cm3": 5.45, "volume_Å3_per_atom": 28.8, "magnetic_order": "ferromagnetic", "kind_of_order_is_decided_in_this_method": false, "net_moment_μB_per_formula_unit": 0.36, "formation_energy_with_spin_orbit_eV_per_atom": -0.66, "band_gap_with_spin_orbit_eV": 0.0, "dimensions_of_bonding": 3, "is_polar": false, "nearest_neighbours_Å": {"Zn–N": 1.91, "Zn–Sn": 2.67, "Ba–N": 2.69}, "neighbours": {"Ba1": "2 N at 2.81 Å (93° apart), 2 Zn at 3.32 Å and 3 Sn (2 at 3.68 and 1 at 3.75 Å) [1 more Sn at 3.99 Å]", "Ba2": "3 N (1 at 2.69 and 2 at 2.86 Å), 2 Zn at 3.35 Å and 2 Sn at 3.72 Å [1 more Sn at 4.00 Å]", "Zn": "1 N at 1.91 Å, 2 Sn at 2.67 Å and 4 Ba (2 at 3.32 and 2 at 3.35 Å)", "Sn": "2 Zn at 2.67 Å (100° apart) and 5 Ba (2 at 3.68, 2 at 3.72 and 1 at 3.75 Å) [2 more Ba at 3.99 to 4.00 Å]", "N": "1 Zn at 1.91 Å and 5 Ba (1 at 2.69, 2 at 2.81 and 2 at 2.86 Å) [NZnBa₅ octahedron, angles 87 to 98°]"}, "shortest_distances_of_other_pairs_Å": {"Ba–Ba": 3.86}, "lowest_mixture_of_other_formulas": [{"formula": "Ba2ZnN2", "space_group": "I4/mmm", "share_of_atoms": 0.5, "formation_energy_eV_per_atom": -0.662, "structure_is_from": "the Materials Project"}, {"formula": "BaZnSn", "space_group": "P6_3/mmc", "share_of_atoms": 0.3, "formation_energy_eV_per_atom": -0.643, "structure_is_from": "the Materials Project"}, {"formula": "BaSn", "space_group": "Cmcm", "share_of_atoms": 0.2, "formation_energy_eV_per_atom": -0.87, "structure_is_from": "the Materials Project"}], "energy_above_that_mixture_meV_per_atom": 41}, "structure": {"cell": {"a": 7.638, "b": 4.091, "c": 9.766, "beta": 109.29}, "sites": [["Ba", "2e", 0.1848, 0.25, 0.3666], ["Ba", "2e", 0.1973, 0.25, 0.9684], ["Zn", "2e", 0.5643, 0.25, 0.7626], ["Sn", "2e", 0.6733, 0.25, 0.3015], ["N", "2e", 0.8285, 0.25, 0.8342]], "relaxed_in": "r²SCAN+rVV10", "before_relaxation": {"source": "a calculated one from the Alexandria database", "space_group": "P2_1/m", "cell": {"a": 7.764, "b": 4.079, "c": 10.103, "beta": 109.62}, "sites": [["Ba", "2e", 0.1877, 0.25, 0.3652], ["Ba", "2e", 0.1978, 0.25, 0.9693], ["Zn", "2e", 0.5636, 0.25, 0.7649], ["Sn", "2e", 0.684, 0.25, 0.3039], ["N", "2e", 0.8276, 0.25, 0.8352]]}}, "notes_on_the_results": {"notes": ["Through its 2 N, Ba1 shares an edge with 1 Ba, and corners with 6 Ba (Ba–N–Ba 93 to 174°). Through its 3 N, Ba2 shares edges with 3 Ba, and corners with 6 Ba (Ba–N–Ba 91 to 174°). That count leaves out Zn and Sn.", "The magnetic order is undecided, since a rougher run with opposed spins, which are slight within the atomic spheres, ended near or below parallel spins and wasn't followed up. DFT often gives a metal weak moments that the real one lacks, so this one's may not be real.", "Its states at the Fermi level have no value with spin–orbit coupling, since the ground state and the further runs with it and without it don't all have the same net moment, which may or may not be the coupling's doing."], "on_the_method": {"known_error": "On compounds with a large volume per atom in our tests, it missed measured formation enthalpies by 0.06 eV per atom and volumes by 1.7% on average. Its competing phases and elements may have used any of our builds. Put on one zero, their energies agreed within 0.13 meV per atom in nine of ten, but about one magnetic run in fifty ended in another state."}}, "run_times": {"relaxation_and_ground_state": ["The learned potential PET-MAD, first guess at the structure, which DFT may not use (10 atoms): 16 s on 4 vCPUs (AMD EPYC).", "r²SCAN+rVV10 single point, 2 runs (10 atoms): 14 s (36 k-points, spin-polarised) and 19 s (120 k-points, light settings) on 4 vCPUs.", "r²SCAN+rVV10 single point, 12 runs: from 8 s (10 atoms, 120 k-points, spin-polarised, light settings) to 33 s (10 atoms, 320 k-points, spin-polarised) on 16 vCPUs (AMD EPYC), summing to 2.9 min.", "r²SCAN+rVV10 relaxation, 3 runs (10 atoms): from 14 s (140 k-points, 4 steps) to 45 s (320 k-points, spin-polarised, 5 steps) on 16 vCPUs (AMD EPYC), summing to 79 s.", "r²SCAN+rVV10 single point with band energies (10 atoms, 320 k-points, bands at 251 k-points, spin-polarised): 50 s on 16 vCPUs (AMD EPYC).", "r²SCAN+rVV10 single point with density of states, 2 runs (10 atoms, 70 k-points, 560-point k-mesh for the density of states, spin-polarised): 18 to 21 s each on 16 vCPUs (AMD EPYC).", "r²SCAN+rVV10+SOC single point with density of states (10 atoms, 70 k-points, 560-point k-mesh for the density of states): 73 s on 16 vCPUs (AMD EPYC).", "Together these used 1.9 vCPU-hours."]}}